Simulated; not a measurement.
{"formula": "LaPaSi2O8", "space_group": "I-4m2", "property": "spin–orbit splittings at the band edges", "method": {"name": "r²SCAN with spin–orbit coupling", "program": "dft", "known_error": "In our tests on 11 semiconductors with no atom heavier than tellurium, r²SCAN's split-off energies were typically 5% under the measured ones (in Carrier and Wei, arXiv:cond-mat/0403409), while its gaps are usually too narrow, and its spin splittings have had only one test against measurement (Sakano et al., arXiv:1205.3005)."}, "notes": ["The bands, and so the gap, were made self-consistent with spin–orbit coupling, with no atom moved.", "Coordinates of k are in the reciprocal axes of the conventional cell.", "The remaining notes are on the crystal's structure and ground state.", "Few compounds of Pa have been made, so a missing competing phase is likelier than usual.", "Where empty 5f levels set the gap, that in r²SCAN can be far narrower than a hybrid functional's, and we haven't tested it against measurement.", "With spin–orbit coupling a gap in r²SCAN is usually too narrow, so it needn't be nearer the real one than the gap without."], "values": {"r²SCAN_gap_without_the_coupling_eV": 3.18, "r²SCAN_gap_with_the_coupling_eV": 2.97, "valence_top_at": "zone-boundary point k = (0.5, 0, 0.5)", "conduction_bottom_at": "near k = (0.33, 0.33, 0.5)", "valence_spin_splitting_meV": 0, "valence_spin_splitting_coefficient_α_eV_Å": "under 0.05", "conduction_spin_splitting_meV": 37}, "structure": {"cell": {"a": 7.1, "c": 6.238}, "sites": [["La", "2a", 0, 0, 0], ["Pa", "2c", 0, 0.5, 0.25], ["Si", "2b", 0, 0, 0.5], ["Si", "2d", 0, 0.5, 0.75], ["O", "8i", 0.1857, 0, 0.6579], ["O", "8i", 0.3305, 0, 0.074]], "relaxed_in": "r²SCAN", "starting_structure": "a calculated one from the Alexandria database"}, "ground_state": {"method": "r²SCAN", "program": "dft", "energy_above_hull_meV_per_atom": 48, "magnetic_order": "none"}, "notes_on_the_results": {"notes": ["Without the coupling, neither edge is a threefold level that lies clear of the other bands, so no split-off energy is given.", "Spins at the valence edge: the band's two branches lie within 1 meV of each other. Near the zone-boundary point k = (0.5, 0, 0.5) they have no splitting that is linear in k, or one with a coefficient under 0.05 eV Å. The fit gives about 0.032, which is too small to be resolved here.", "Spins at the conduction edge: the band's two branches lie 37 meV apart. The edge is a valley away from the k-points at which time reversal makes them meet, so it has no linear coefficient. Of such points the band comes nearest to the edge at the zone-boundary point k = (0.5, 0, 0.5), 18 meV higher, near which its branches part by 2αk, with α of 0.11 eV Å along [0 1 0], 0.06 roughly along [2 0 −3], and next to nothing at right angles to both."]}, "run_times": {"this_property": ["r²SCAN+SOC single point with band energies (12 atoms, 4×4×4 k-mesh, with a search for the band edges over many further k-points): 13 s on 16 vCPUs (Intel Xeon)."]}}